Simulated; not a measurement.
{"formula": "Ta2O5", "space_group": "C2/c", "property": "point defect", "of": {"defect": "Pd on Ta's site"}, "method": {"name": "r²SCAN supercell at one k-point, searched from several starting structures in PBEsol, corrected for its size, and set against HSE06's band edges, with the energies of the states that are stable or nearly so from a larger supercell of 168 atoms", "program": "VASP 6.6.1, with our DFT code for the band edges and the permittivity, and pydefect 0.10.1 for the correction", "known_error": "Twenty-nine levels of Ti to Cu, nearly all in tetrahedral semiconductors, were 0.2 eV from measured ones on average, but both in gaps of over 3.5 eV were 0.8 too high; formation energies were 0.5 eV off for Schottky and Frenkel pairs, nearly all in halides, and a like calculation of neutral oxygen vacancies was 0.8 eV off; those tests had no larger supercell and no 4d or 5d guest."}, "notes": ["Charges from +3 to −4 were calculated, in a supercell of 70 atoms whose images lie 9.7 Å apart. There, at one mean-value k-point, away from Γ, VASP relaxed 84 defect structures with PBEsol, and then, with r²SCAN, the best at each charge that the defect held. A relaxation stops, often at its first step in the second functional, once it is predicted to gain under 4 meV more in the first or 8 meV in the second, and that gain is counted. One that runs out of steps may have up to 50 meV left. The size correction (after Kumagai and Oba) uses a static permittivity of 20 to 47 by axis.", "The remaining notes are on the crystal's structure and ground state.", "In a wide-gap oxide of Ti, V, Nb, Ta, Mo or W, the gap in r²SCAN is typically 0 to 15% below the measured edge of absorption, by our tests."], "caution": "Some of these results are doubtful; see the notes after them.", "values": {"host_band_gap_eV": 4.69, "stable_charges": null, "transition_levels": [{"charges": "+3/+2", "above_valence_band_eV": null, "below_conduction_band_eV": null}, {"charges": "+2/+1", "above_valence_band_eV": null, "below_conduction_band_eV": null}, {"charges": "+1/0", "above_valence_band_eV": 0.89, "below_conduction_band_eV": 3.8}, {"charges": "0/-1", "above_valence_band_eV": 1.31, "below_conduction_band_eV": 3.38}, {"charges": "-1/-2", "above_valence_band_eV": 2.76, "below_conduction_band_eV": 1.93}, {"charges": "-2/-3", "above_valence_band_eV": 3.1, "below_conduction_band_eV": 1.6}, {"charges": "-3/-4", "above_valence_band_eV": 4.51, "below_conduction_band_eV": 0.19}], "formation_energy_with_fermi_level_at_valence_band_top_eV": {"+3": null, "+2": null, "+1": 2.28, "0": 3.17, "-1": 4.48, "-2": 7.25, "-3": 10.34, "-4": 14.85}, "formation_energy_with_fermi_level_in_mid_gap_eV": 2.14, "growth_for_these_energies": {"favours_the_defect": "most", "chemical_potentials_from_elements_at_0_K_eV": {"Pd": -0.07, "Ta": -8.07}, "in_equilibrium_with": ["O₂ gas at 1000 K and 1 bar", "solid PdO from the Materials Project"]}, "unpaired_electrons": {"+3": null, "+2": 3, "+1": 2, "0": 1, "-1": 0, "-2": 1, "-3": 2, "-4": 1}, "capture_of_a_carrier": {"charge_before": -2, "captures": "hole", "zero_phonon_line_eV": 2.76, "relaxation_energy_eV": 0.94, "mean_phonon_energy_meV": 73, "huang_rhys_factor": 12.8, "classical_barrier_to_nonradiative_capture_eV": 0.89, "emission_peak_if_radiative_eV": 1.82, "emission_width_at_300_K_eV": 0.65}}, "structure": {"cell": {"a": 12.82, "b": 4.867, "c": 5.534, "beta": 103.83}, "sites": [["Ta", "8f", 0.1403, 0.2463, 0.2653], ["O", "4e", 0, 0.1032, 0.25], ["O", "8f", 0.1103, 0.4452, 0.975], ["O", "8f", 0.2049, 0.0707, 0.6276]], "relaxed_in": "r²SCAN", "starting_structure": "a calculated one from the Open Quantum Materials Database"}, "ground_state": {"method": "r²SCAN", "program": "our DFT code", "energy_above_hull_meV_per_atom": 0, "magnetic_order": "none"}, "notes_on_the_results": {"notes": ["Aligned by the mean electrostatic potential, HSE06's valence-band top lies 0.72 eV below r²SCAN's, and its conduction-band bottom 0.33 eV above r²SCAN's, whose gap is 3.64 eV with the supercell's settings. These values leave out spin–orbit coupling, which narrows the ground state's gap by 0.04 eV. Unless it is said below, a deep level stays put while those edges move, so its depth changes by that edge's shift.", "With r²SCAN, VASP also relaxed the states that are stable or nearly so in a larger supercell, of 168 atoms whose images lie 12.8 Å apart, and corrected them likewise. That changed their energies by +0.18 eV at +3, +0.04 eV at +1, +0.02 eV at 0, +0.03 eV at −1, +0.08 eV at −2, +0.18 eV at −3 and +0.34 eV at −4. The results include those changes, while the structures, the relaxation that follows a capture and the energy of any state that wasn't run there are the first cell's. Counting from the valence-band top, the first cell alone gave (+3/+2) at 0.48 eV; (+2/+1) at 0.59 eV; (+1/0) at 0.91 eV; (0/−1) at 1.30 eV; (−1/−2) at 2.72 eV; (−2/−3) at 2.99 eV; (−3/−4) at 4.34 eV. Not all of that is settled. A still larger cell might move (−2/−3) and (−3/−4) by up to as much again, either way.", "Not every state passed its checks in the larger supercell: at a charge of +2, a carrier that was held in the first cell didn't stay localised there. So that cell gives no settled energy at a charge of +2. Any figure for that charge is only rough, and takes its change from the nearest states that passed, as +0.11 eV at +2. That leaves the list of stable charges and the levels (+3/+2) and (+2/+1) unsettled.", "At so high a charge as −4, a cell of twice the volume isn't known to be more accurate than the first, so what rests on its change there is less sure.", "At a charge of −3, with two unpaired electrons and 70% of the atoms' spin on one Pd, it has 6 O at 2.08 to 2.23 Å, where Ta had 6 O at 1.84 to 2.15 Å. At a charge of −2, with one unpaired electron and 65% of the atoms' spin on one Pd, it has 6 O at 1.96 to 2.21 Å, where Ta had 6 O at 1.84 to 2.15 Å. At a charge of −4, with one unpaired electron and 70% of the atoms' spin on one Pd, it has 6 O at 2.09 to 2.46 Å, where Ta had 6 O at 1.84 to 2.15 Å. At a charge of −1, it has 6 O at 1.94 to 2.04 Å, where Ta had 6 O at 1.84 to 2.15 Å. At a charge of 0, with one unpaired electron and 72% of the atoms' spin on one O, it has 6 O at 1.92 to 2.05 Å, where Ta had 6 O at 1.84 to 2.15 Å.", "At a charge of −2 the defect can capture a hole from the valence-band top, which frees 2.76 eV. The atoms then move, by 1.9 amu^½ Å in mass-weighted distance, and give 0.94 eV to phonons, so the emission peaks at 1.82 eV. Of that relaxation, 0.26 eV is the correction for the cell's size, mostly for the ions' polarisation beyond it. The motion and its forces are only those within the cell. By the forces that set off that motion, the phonons' mean energy is 73 meV, and so the Huang–Rhys factor is 13. That makes the band 0.62 eV wide at half its height in the cold, and 0.65 eV at 300 K. The two states' parabolas cross 0.89 eV up, which is the classical barrier to capture without light. Any error in HSE06's gap passes into these energies. Stiff modes rule the phonons' mean energy, so the Huang–Rhys factor is a lower bound. This isn't the light of a transition within Pd's own d or f shells, which wasn't calculated. The hole is taken from its band's edge, though by this method it first traps itself in this crystal, by 0.51 eV, which would lower the zero-phonon line by as much. In our tests in GaN, this method's emission peaks were 0.15 to 0.9 eV too low.", "Where Pd has a partly filled d or f shell, its levels are less sure, since r²SCAN misplaces such a shell. At a charge of +3 a state with four unpaired electrons lay lowest in PBEsol, but had some of its charge in a band. So the one that was kept, with no unpaired electrons, may be an excited state, and that charge more stable than it seems. That near the conduction-band bottom, and at so high a charge, (−3/−4) may not lie in the gap at all, given the error of the correction for the cell's size.", "This method gives each carrier all of its band edge's move from r²SCAN to HSE06, or none of it, though a carrier may really take a part. Carriers that several atoms near the defect share, or that spread widely only in the larger supercell, are given none, which may leave the calculated state too low at a charge of +3, +2 and +1. So the energy at a charge of +3 or +2 turns on that, and isn't settled. That leaves the same results unsettled.", "These numbers aren't settled, and are only for information. The charges that came out stable are +3, +2, +1, 0, −1, −2, −3 and −4. With the Fermi level at the valence-band top, the formation energy came out at 1.35 eV at a charge of +3 and 1.76 eV at +2. Counted from the valence-band top, the runs put the level (+3/+2) at 0.41 eV and the level (+2/+1) at 0.52 eV.", "O₂ is taken as no richer than at 1000 K and 1 bar, and all else is at 0 K. With the Fermi level less than 1.25 eV below the conduction-band bottom its energy is below zero, so it would form until it had pushed the Fermi level back.", "The level (−3/−4) lies inside r²SCAN's own conduction band, and would leave the gap if it moved with that edge to HSE06's. By this method, the last hole at a charge of +3 and +2 is bound hardly more deeply, if at all, than one that traps itself in the perfect crystal, which gains 0.51 eV with its self-interaction avoided. So it may belong or pass to the host, and those charges may not be stable. Its structure at a charge of +3, +2 and +1 isn't described here, and may differ by bonds that are broken or made. Each charge's spin was chosen at a k-point that splits degenerate levels, and in PBEsol unless another came close there, so a higher one may be the true one. Only the nearest neighbours are listed, so longer bonds may be left out. In such a compound of Ta, HSE06's gap may be too wide as well as too narrow, and the levels' depths err with it. The edges' error also passes into the formation energies of charged states, and of those with a shallow or localised carrier."]}, "run_times": {"this_property": ["Our DFT code, r²SCAN single point (14 atoms, 60 k-points): 4 s on 4 vCPUs (AMD EPYC).", "Our DFT code, HSE06 single point with band energies (14 atoms, 36 k-points, bands at 7 k-points): 61 s on 16 vCPUs (AMD EPYC).", "Our DFT code, r²SCAN single point with band energies (14 atoms, 120 k-points, bands at 4 k-points): 8 s on 4 vCPUs (AMD EPYC).", "Our DFT code, r²SCAN DFPT Γ-point phonons, permittivity and Born charges with their ground state (14 atoms, 60 k-points, further k-points of its own for the field's response): 23 s on 16 vCPUs (AMD EPYC).", "pydefect, finite-size charge corrections, 99 runs: 1 to 5 s each on 4 vCPUs, summing to 3.9 min.", "Its runs, timed or not, include those on the perfect crystal, and any on an element, but not those behind its hull of competing phases."]}}